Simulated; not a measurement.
{"case": "Cl as an interstitial at the interface of SiO₂ on Si(110), graded model", "method": "The results below are calculated by density functional theory, and not measured. Each follows the name of its functional. The learned potential PET-MAD relaxed 341 starting structures. From its lowest, the roomiest holes, forms found in other regions and displacements of the best, r²SCAN in our DFT code (PAW, 500 eV, Gaussian smearing of 0.1 eV) relaxed 38 to 0.02 eV/Å on a shifted 3×3 k-mesh, and gave the listed sites' values on 6×5. The slab has a dipole correction. Its two ends are held, at the distance that PET-MAD's relaxation or else the clean cell gave, unless r²SCAN's stress across it was over 0.3 GPa and so reset that. HSE06, also in our DFT code, ran on the whole cell at r²SCAN's structures. Its value is its difference from r²SCAN on 3×3, added to r²SCAN's. Taking that on 2×2 instead moves the energies and shifts that are given by up to 0.01 eV. For the lower density, only each region's lowest site, and any undistorted rival of a distorted one, were relaxed again by r²SCAN in a wider cell, with spin where they had it and values on 3×3. The meshes leave a change of under about 0.03 eV between the densities unresolved. A site has spin only where a moment is given, but HSE06 also allows it on the others that have no wide gap. Nothing has spin–orbit coupling.", "check_against_measurements": "This method failed its check against measurements: at Si/SiO₂, r²SCAN missed six segregation energies from silicon's interior by 0.46 eV (root mean square), binding all five donors and acceptors 0.4 to 0.5 eV too weakly, and HSE06 did no better. Four energies that involve the oxide's interior put the dopant 2.5 to 4.6 eV too high there, and five potential steps missed measured changes in the band offset, mostly at unknown densities of dopant, by 1.06 eV, against 0.64 eV for guessing no change. No measurement tested the offsets themselves, which site is lowest, or any interface but SiO₂ on Si and on SiC.", "numerical_checks": "In 13 cases at insulators, r²SCAN single points in VASP came within 0.06 eV of our DFT code's for one segregation energy each and any shift, and a finer k-mesh moved those by up to 0.03 eV. A longer search found one lower site for that energy, of N by 0.18 eV, and a form of Se in Si that only a dense sheet can take.", "limits": "This is one ordered interface at 0 K, with one dopant atom in each cell. It has no steps, dislocations, vacancies, clusters or second phases, which can dominate a real sample, and nothing tests whether so much of the dopant would dissolve.", "interface": "Calculated figures here are r²SCAN's, unless another method is named. The slab has 30 Å of Si(110), at r²SCAN's lattice constant (a = 5.444 Å), under 16 Å of SiO₂. The oxide is one small network of SiO₄ tetrahedra, of about 2.3 g/cm³ on average, which stands in for the glass but repeats with the cell. The middle of its widest cage is about 2.9 Å from the nearest atom. No bond dangles, and hydrogen closes both outer faces. The cell has six Si atoms that bond both to O and to the semiconductor, with which they are counted. They lie over 1.9 Å of height, and of them four have one O neighbour and two have three O neighbours. Three O atoms each bridge two of them. It is from 176 networks that were annealed by switching bonds under a model of springs. Of the denser ones with this bonding, the learned potential PET-MAD picked and annealed four of low energy, and r²SCAN's energies chose among those. A real interface has many local structures, and this is only one. It was relaxed in r²SCAN with its top free, and its outer atoms at both ends are held from then on. Two dozen coolings of 3 ps with PET-MAD, which began at 700 to 1900 K, all returned to it.", "definitions": "The segregation energy is that of the cell with Cl on the lowest site found at the interface, less that with it on the lowest found in one side's interior, both as an interstitial. It is negative where the dopant prefers the interface, which reaches from about 4.1 Å under the boundary to 3.4 Å over it. The boundary is the height at which Si, below, meets SiO₂. The energies in sites count from that lowest site at the interface. Every cell is neutral and has one dopant, so in an interior too the dopants form a sheet. Its carriers can pass to the other side, 1 to 2 nm away, so that reference isn't a bulk crystal's at a set Fermi level. The shift, or potential step, is the rise that the dopant gives to the bands of SiO₂ against those of Si, from the electrostatic potential at each side's deep atoms. Cl was also tried in place of O or Si, with DFT only where the potential put that near the lowest. Sites that replace different atoms are compared at the chemical potentials that the crystals Si and SiO₂ set, which is the oxygen-poor limit, with silica or germania in the quartz form.", "warnings": ["Some of these results are doubtful; see the notes after them."], "dopant_density_in_1e14_per_cm2": 1.59, "segregation_energy_eV": {"from the interior of Si": {"r2SCAN": -2.9, "HSE06": -2.73}, "from the interior of SiO₂": {"r2SCAN": null, "HSE06": null}}, "potential_step_eV": {"r2SCAN": 0.24, "HSE06": 0.25}, "lowest_site_at_the_interface": {"relaxed_in": "r2SCAN", "place": "the interface", "sort": "as an interstitial", "height_over_the_boundary_A": 1.7, "neighbours": "1 Si at 2.07 Å", "largest_move_of_another_atom_A": 0.8, "moment_muB": {"r2SCAN": 1.0}}, "partition_energy_eV": {"inside SiO₂ less inside Si": {"r2SCAN": null, "HSE06": null}}, "at_a_lower_density_in_r2SCAN": {"dopant_density_in_1e14_per_cm2": 0.8, "segregation_energy_eV": {"from the interior of Si": -3.12, "from the interior of SiO₂": null}, "potential_step_eV": 0.13, "neighbours_at_the_interface": "1 Si at 2.08 Å"}, "sites": [{"relaxed_in": "r2SCAN", "place": "the interior of Si", "sort": "as an interstitial", "height_over_the_boundary_A": -13.8, "neighbours": "2 Si at 2.19 to 2.20 Å", "largest_move_of_another_atom_A": 0.8, "counts_as_the_interface": false, "energy_eV": {"r2SCAN": 2.91}}, {"relaxed_in": "r2SCAN", "place": "the interior of Si", "sort": "as an interstitial", "height_over_the_boundary_A": -13.5, "neighbours": "2 Si at 2.19 to 2.20 Å", "largest_move_of_another_atom_A": 0.8, "counts_as_the_interface": false, "energy_eV": {"r2SCAN": 2.9, "HSE06": 2.73}}, {"relaxed_in": "r2SCAN", "place": "the interface", "sort": "in place of O", "height_over_the_boundary_A": 0.5, "neighbours": "1 Si at 2.11 Å", "replaces_atom": 159, "moved_off_that_site_A": 0.6, "largest_move_of_another_atom_A": 0.7, "counts_as_the_interface": true, "energy_eV": {"r2SCAN": 0.02}, "potential_step_eV": {"r2SCAN": -0.45}}, {"relaxed_in": "r2SCAN", "place": "the interface", "sort": "as an interstitial", "height_over_the_boundary_A": 1.3, "neighbours": "1 Si at 2.05 Å", "largest_move_of_another_atom_A": 1.0, "moment_muB": {"r2SCAN": 1.0}, "counts_as_the_interface": true, "energy_eV": {"r2SCAN": 0.31}, "potential_step_eV": {"r2SCAN": -0.27}}, {"relaxed_in": "r2SCAN", "place": "the interface", "sort": "as an interstitial", "height_over_the_boundary_A": 1.4, "neighbours": "1 Si at 2.10 Å", "largest_move_of_another_atom_A": 0.7, "moment_muB": {"r2SCAN": 1.0}, "counts_as_the_interface": true, "energy_eV": {"r2SCAN": 0.65}, "potential_step_eV": {"r2SCAN": 0.46}}, {"relaxed_in": "r2SCAN", "place": "the interface", "sort": "as an interstitial", "height_over_the_boundary_A": 1.6, "neighbours": "1 Si at 2.11 Å", "largest_move_of_another_atom_A": 0.8, "moment_muB": {"r2SCAN": 1.0}, "counts_as_the_interface": true, "energy_eV": {"r2SCAN": 0.85}, "potential_step_eV": {"r2SCAN": 0.24}}, {"relaxed_in": "r2SCAN", "place": "the interface", "sort": "as an interstitial", "height_over_the_boundary_A": 1.7, "neighbours": "1 Si at 2.07 Å", "largest_move_of_another_atom_A": 0.8, "moment_muB": {"r2SCAN": 1.0}, "counts_as_the_interface": true, "energy_eV": {"r2SCAN": 0.0, "HSE06": 0.0}, "potential_step_eV": {"r2SCAN": 0.24, "HSE06": 0.25}}, {"relaxed_in": "r2SCAN", "place": "the interior of SiO₂", "sort": "in place of O", "height_over_the_boundary_A": 8.7, "neighbours": "1 Si at 2.05 Å", "replaces_atom": 152, "moved_off_that_site_A": 1.6, "largest_move_of_another_atom_A": 0.7, "moment_muB": {"r2SCAN": 1.0}, "counts_as_the_interface": false, "energy_eV": {"r2SCAN": 1.44}}, {"relaxed_in": "r2SCAN", "place": "the interior of SiO₂", "sort": "in place of O", "height_over_the_boundary_A": 9.8, "neighbours": "1 Si at 2.04 Å", "replaces_atom": 135, "moved_off_that_site_A": 1.5, "moment_muB": {"r2SCAN": 1.0}, "counts_as_the_interface": false, "energy_eV": {"r2SCAN": 1.44}, "raises_the_upper_ends_levels_against_the_lowers_by_eV": {"r2SCAN": 0.21}}, {"relaxed_in": "r2SCAN", "place": "the interior of SiO₂", "sort": "as an interstitial", "height_over_the_boundary_A": 9.9, "neighbours": "1 O at 2.79 Å", "moment_muB": {"r2SCAN": 0.8}, "counts_as_the_interface": false, "energy_eV": {"r2SCAN": 1.89}, "raises_the_upper_ends_levels_against_the_lowers_by_eV": {"r2SCAN": 1.48}}, {"relaxed_in": "r2SCAN", "place": "the interior of SiO₂", "sort": "as an interstitial", "height_over_the_boundary_A": 10.2, "neighbours": "1 O at 2.74 Å and 3 Si at 3.53 to 3.61 Å", "moment_muB": {"r2SCAN": 0.8}, "counts_as_the_interface": false, "energy_eV": {"r2SCAN": 1.91}, "raises_the_upper_ends_levels_against_the_lowers_by_eV": {"r2SCAN": 1.42}}], "change_in_an_electrons_potential_energy": {"about": "In r²SCAN, with the dopant on that lowest site: the median over the other atoms in slices of 4 Å, against the deep atoms of Si.", "height_over_the_boundary_A": [-29, -25, -21, -18, -14, -10, -6, -2, 2, 6, 10, 14], "eV": [0.0, 0.0, 0.0, 0.0, 0.0, 0.0, 0.0, -0.02, 0.15, 0.23, 0.24, 0.24]}, "why_null": ["For r²SCAN's segregation energy from SiO₂, HSE06's segregation energy from SiO₂, r²SCAN's partition energy, HSE06's partition energy and the lower density's energy from SiO₂: inside SiO₂ the dopant trades charge with Si, so that its energy there is largely that of charging the slab, and depends on its depth."], "structures": {"about": "Cartesian positions in Å, both relaxed in r²SCAN. The doped one has the lowest site at the interface, and began from PET-MAD's relaxed structure. Atoms count from 1.", "cell": [[6.668, 0.0, 0.0], [0.0, 9.4299, 0.0], [0.0, 0.0, 60.9979]], "boundary_z": 37.82, "held_atoms": [91, 92, 93, 94, 95, 96, 97, 98, 99, 100, 101, 102, 118, 120, 124, 126, 127, 128, 129, 130, 133, 145, 156, 165], "clean": ["Si 0.567 1.468 48.106", "Si 3.583 3.421 53.250", "Si 2.363 8.650 47.657", "Si 4.360 9.141 45.310", "Si 5.279 6.269 39.639", "Si 2.171 5.567 36.552", "Si 3.274 2.391 34.633", "Si 5.557 3.110 34.696", "Si 3.353 0.015 34.574", "Si 1.094 6.248 34.591", "Si 5.528 5.514 34.767", "Si 1.155 8.598 34.629", "Si 2.209 3.135 32.686", "Si 4.441 6.265 32.781", "Si 4.466 8.627 32.688", "Si 2.220 5.480 32.687", "Si 0.011 0.001 32.736", "Si 6.649 2.363 32.731", "Si 5.549 5.493 30.831", "Si 5.548 3.136 30.798", "Si 1.115 8.644 30.801", "Si 1.103 6.286 30.785", "Si 3.342 9.411 30.773", "Si 3.331 2.338 30.779", "Si 4.442 6.275 28.891", "Si 4.449 8.631 28.855", "Si 0.001 9.424 28.873", "Si 2.218 3.134 28.862", "Si 2.218 5.494 28.866", "Si 6.663 2.351 28.872", "Si 3.331 2.349 26.940", "Si 5.553 3.135 26.946", "Si 3.334 9.421 26.936", "Si 1.108 6.279 26.943", "Si 5.553 5.492 26.959", "Si 1.111 8.637 26.946", "Si 2.220 3.136 25.016", "Si 4.443 6.279 25.029", "Si 4.444 8.636 25.014", "Si 2.220 5.494 25.019", "Si 6.666 9.423 25.021", "Si 6.665 2.350 25.020", "Si 5.554 5.494 23.101", "Si 5.554 3.136 23.095", "Si 1.110 8.638 23.095", "Si 1.109 6.280 23.094", "Si 3.332 9.423 23.091", "Si 3.332 2.350 23.093", "Si 4.443 6.280 21.173", "Si 4.444 8.638 21.168", "Si 6.666 9.424 21.170", "Si 2.221 3.137 21.169", "Si 2.220 5.495 21.170", "Si 6.666 2.352 21.170", "Si 3.332 2.352 19.244", "Si 5.555 3.138 19.245", "Si 3.332 9.424 19.244", "Si 1.109 6.282 19.245", "Si 5.555 5.495 19.247", "Si 1.110 8.639 19.245", "Si 2.221 3.139 17.319", "Si 4.444 6.282 17.321", "Si 4.444 8.639 17.319", "Si 2.221 5.496 17.320", "Si 6.666 9.426 17.320", "Si 6.666 2.353 17.320", "Si 5.555 5.497 15.396", "Si 5.555 3.140 15.395", "Si 1.110 8.640 15.395", "Si 1.110 6.283 15.395", "Si 3.333 9.426 15.395", "Si 3.333 2.354 15.395", "Si 4.444 6.284 13.471", "Si 4.444 8.641 13.470", "Si 6.667 9.427 13.471", "Si 2.222 3.140 13.470", "Si 2.222 5.498 13.471", "Si 6.667 2.355 13.471", "Si 3.334 2.355 11.547", "Si 5.555 3.142 11.547", "Si 3.333 9.428 11.547", "Si 1.110 6.285 11.547", "Si 5.556 5.499 11.547", "Si 1.111 8.642 11.547", "Si 2.221 3.143 9.626", "Si 4.444 6.286 9.626", "Si 4.446 8.642 9.626", "Si 2.223 5.499 9.626", "Si 6.666 9.430 9.626", "Si 0.001 2.356 9.626", "Si 5.557 5.501 7.713", "Si 5.557 3.143 7.713", "Si 1.111 8.644 7.713", "Si 1.111 6.287 7.713", "Si 3.334 0.000 7.713", "Si 3.334 2.357 7.713", "H 4.857 5.996 6.500", "H 6.257 2.648 6.500", "H 0.411 9.139 6.500", "H 1.811 5.792 6.500", "H 4.034 8.935 6.500", "H 2.634 2.852 6.500", "Si 6.418 1.852 45.154", "Si 0.259 4.402 48.715", "Si 2.346 7.737 43.420", "Si 0.923 7.784 38.429", "Si 4.346 6.399 36.691", "Si 4.501 8.812 36.525", "Si 3.590 4.908 43.981", "Si 5.688 4.008 41.790", "Si 1.596 2.778 43.025", "Si 2.206 3.159 36.647", "Si 0.143 9.240 36.651", "Si 5.937 0.711 50.585", "Si 6.625 2.201 36.651", "Si 3.734 1.757 40.960", "Si 3.093 8.274 40.574", "Si 1.174 1.818 52.686", "Si 0.315 7.496 45.558", "Si 0.372 7.428 51.647", "Si 2.491 6.385 49.655", "Si 5.752 4.823 45.959", "Si 5.042 5.104 50.980", "Si 3.822 0.589 52.675", "Si 3.871 2.070 37.960", "H 0.418 1.732 53.941", "H 3.541 4.177 54.505", "H 4.339 8.832 53.365", "H 0.593 7.793 53.045", "O 2.201 0.548 52.576", "O 5.015 1.116 44.850", "O 0.981 3.002 48.362", "O 2.069 3.185 52.666", "O 5.935 1.126 49.021", "O 5.844 4.786 47.569", "O 6.095 4.271 50.087", "O 3.858 0.455 37.638", "O 2.616 3.622 43.957", "O 5.730 4.968 40.485", "O 2.706 6.184 43.600", "O 0.297 1.226 46.535", "O 1.432 5.500 48.815", "O 6.576 8.674 50.731", "O 1.759 0.462 48.503", "O 5.826 6.357 51.617", "O 5.037 2.548 41.501", "O 6.431 7.404 39.507", "O 0.169 1.768 51.427", "O 3.801 5.553 50.061", "O 0.154 5.900 45.423", "O 2.452 1.995 41.908", "O 3.427 9.274 46.617", "O 2.141 8.436 39.276", "O 6.182 3.418 45.329", "O 4.240 5.125 45.458", "O 4.500 4.187 52.180", "O 5.511 8.101 45.724", "O 1.756 6.862 51.020", "O 5.438 2.569 37.777", "O 0.974 8.060 44.201", "O 3.535 8.634 44.030", "O 4.030 6.973 40.387", "O 2.147 8.062 41.863", "O 1.219 7.853 46.839", "O 4.214 1.937 53.514", "O 4.800 4.745 42.921", "O 0.532 3.767 42.305", "O 4.002 0.166 40.816", "O 3.408 2.334 39.487", "O 2.989 7.616 48.728", "O 1.357 6.344 37.779", "O 4.891 5.794 38.137", "O 4.431 0.701 51.171", "O 0.819 1.691 43.951"], "doped": ["Si 0.588 1.465 48.114", "Si 3.583 3.422 53.251", "Si 2.383 8.648 47.664", "Si 4.384 9.129 45.318", "Si 5.281 6.196 39.712", "Si 2.131 5.478 36.579", "Si 3.190 2.360 34.625", "Si 5.377 3.228 34.552", "Si 3.345 -0.005 34.607", "Si 1.061 6.233 34.627", "Si 5.469 5.569 34.784", "Si 1.140 8.587 34.679", "Si 2.129 3.133 32.690", "Si 4.391 6.285 32.787", "Si 4.426 8.638 32.696", "Si 2.174 5.478 32.711", "Si -0.026 0.001 32.783", "Si 6.574 2.366 32.730", "Si 5.507 5.492 30.851", "Si 5.489 3.135 30.788", "Si 1.072 8.651 30.835", "Si 1.060 6.291 30.809", "Si 3.298 9.424 30.788", "Si 3.269 2.347 30.788", "Si 4.402 6.278 28.910", "Si 4.408 8.635 28.874", "Si -0.039 9.427 28.897", "Si 2.166 3.143 28.870", "Si 2.174 5.502 28.887", "Si 6.613 2.354 28.871", "Si 3.288 2.354 26.953", "Si 5.510 3.140 26.948", "Si 3.296 9.425 26.954", "Si 1.070 6.284 26.960", "Si 5.514 5.496 26.976", "Si 1.073 8.641 26.968", "Si 2.183 3.140 25.029", "Si 4.408 6.283 25.045", "Si 4.409 8.640 25.033", "Si 2.185 5.498 25.037", "Si 6.632 9.427 25.040", "Si 6.628 2.354 25.028", "Si 5.523 5.498 23.117", "Si 5.522 3.140 23.105", "Si 1.078 8.641 23.114", "Si 1.078 6.284 23.111", "Si 3.301 9.426 23.108", "Si 3.299 2.354 23.107", "Si 4.416 6.283 21.189", "Si 4.416 8.641 21.185", "Si 6.639 9.427 21.187", "Si 2.193 3.140 21.182", "Si 2.193 5.498 21.187", "Si 6.638 2.354 21.183", "Si 3.308 2.355 19.260", "Si 5.531 3.140 19.258", "Si 3.309 9.427 19.260", "Si 1.086 6.284 19.261", "Si 5.531 5.498 19.264", "Si 1.086 8.641 19.263", "Si 2.202 3.141 17.334", "Si 4.425 6.284 17.337", "Si 4.424 8.642 17.336", "Si 2.201 5.498 17.337", "Si 6.647 9.427 17.336", "Si 6.647 2.355 17.335", "Si 5.539 5.499 15.413", "Si 5.540 3.141 15.410", "Si 1.094 8.642 15.413", "Si 1.095 6.285 15.411", "Si 3.317 9.428 15.411", "Si 3.317 2.355 15.411", "Si 4.433 6.285 13.487", "Si 4.432 8.642 13.488", "Si 6.656 9.428 13.487", "Si 2.210 3.142 13.486", "Si 2.210 5.499 13.488", "Si 6.655 2.356 13.487", "Si 3.326 2.356 11.564", "Si 5.548 3.142 11.563", "Si 3.325 9.429 11.564", "Si 1.102 6.286 11.564", "Si 5.549 5.499 11.565", "Si 1.103 8.642 11.565", "Si 2.217 3.143 9.642", "Si 4.440 6.286 9.643", "Si 4.442 8.642 9.644", "Si 2.220 5.499 9.644", "Si 6.663 9.430 9.643", "Si -0.003 2.355 9.644", "Si 5.557 5.501 7.730", "Si 5.557 3.143 7.730", "Si 1.111 8.644 7.730", "Si 1.111 6.287 7.730", "Si 3.334 0.000 7.730", "Si 3.334 2.357 7.730", "H 4.857 5.996 6.518", "H 6.257 2.648 6.518", "H 0.411 9.139 6.518", "H 1.811 5.792 6.518", "H 4.034 8.935 6.518", "H 2.634 2.852 6.518", "Si 6.455 1.840 45.151", "Si 0.273 4.394 48.724", "Si 2.361 7.728 43.434", "Si 0.944 7.602 38.491", "Si 4.289 6.384 36.746", "Si 4.485 8.790 36.576", "Si 3.624 4.907 43.990", "Si 5.713 3.960 41.844", "Si 1.644 2.767 43.023", "Si 2.198 3.086 36.664", "Si 0.159 9.073 36.760", "Si 5.939 0.711 50.585", "Si 6.931 1.888 37.486", "Si 3.800 1.742 40.976", "Si 3.123 8.218 40.602", "Si 1.174 1.818 52.686", "Si 0.333 7.483 45.574", "Si 0.372 7.428 51.647", "Si 2.497 6.384 49.659", "Si 5.774 4.807 45.965", "Si 5.046 5.101 50.981", "Si 3.822 0.589 52.675", "Si 3.919 2.071 37.932", "H 0.418 1.732 53.941", "H 3.541 4.177 54.505", "H 4.339 8.833 53.365", "H 0.593 7.793 53.045", "O 2.201 0.548 52.576", "O 5.057 1.093 44.850", "O 1.004 2.996 48.381", "O 2.069 3.185 52.666", "O 5.947 1.122 49.019", "O 5.859 4.761 47.574", "O 6.104 4.269 50.093", "O 3.871 0.442 37.692", "O 2.672 3.605 43.950", "O 5.700 4.841 40.483", "O 2.726 6.175 43.607", "O 0.330 1.227 46.540", "O 1.438 5.500 48.818", "O 6.577 8.674 50.732", "O 1.779 0.458 48.512", "O 5.826 6.357 51.617", "O 5.060 2.483 41.669", "O 6.483 7.278 39.612", "O 0.169 1.768 51.427", "O 3.805 5.547 50.062", "O 0.181 5.886 45.440", "O 2.484 2.000 41.878", "O 3.446 9.271 46.622", "O 2.227 8.227 39.254", "O 6.203 3.406 45.321", "O 4.261 5.119 45.472", "O 4.500 4.187 52.180", "O 5.525 8.081 45.739", "O 1.758 6.863 51.021", "O 5.421 2.573 37.446", "O 0.990 8.049 44.216", "O 3.554 8.625 44.038", "O 4.094 6.928 40.525", "O 2.151 8.063 41.878", "O 1.237 7.850 46.850", "O 4.214 1.937 53.514", "O 4.851 4.767 42.947", "O 0.572 3.764 42.329", "O 3.991 0.146 40.781", "O 3.680 2.395 39.496", "O 3.006 7.614 48.735", "O 1.306 6.139 37.852", "O 4.839 5.806 38.196", "O 4.433 0.702 51.170", "O 0.868 1.682 43.955", "Cl 0.584 1.677 39.524"]}, "notes_on_the_results": {"warnings": ["In r²SCAN the segregation energy from Si changes by −0.22 eV at the lower density, so the main value isn't a lone dopant's."]}, "run_times": ["r²SCAN relaxation in our DFT code, 63 runs (174 to 349 atoms): 93 to 2,042 s each on 16 vCPUs (AMD EPYC, Intel Xeon).", "search of the dopant's sites with the learned potential PET-MAD (174 atoms): 751 s on 16 vCPUs (Intel Xeon).", "r²SCAN single point in our DFT code, 15 runs (2 to 349 atoms): 4 to 298 s each on 16 vCPUs (AMD EPYC).", "r²SCAN single point in our DFT code, 9 runs (174 to 349 atoms): 275 to 491 s each on 32 vCPUs (AMD EPYC).", "HSE06 single point in our DFT code, 3 runs (174 to 175 atoms): 161 to 177 s each on 32 vCPUs (AMD EPYC).", "HSE06 single point in our DFT code, 2 runs (175 atoms): 254 to 370 s each on 60 vCPUs (Intel Xeon).", "HSE06 single point in our DFT code (174 atoms): 115 s on 16 vCPUs (AMD EPYC).", "r²SCAN relaxation in our DFT code (349 atoms): 799 s on 32 vCPUs (AMD EPYC).", "r²SCAN band edges of a bulk crystal in our DFT code, 2 runs (2 atoms): 4 to 5 s each on 16 vCPUs (AMD EPYC).", "HSE06 band edges of a bulk crystal in our DFT code (2 atoms): 6 s on 16 vCPUs (AMD EPYC)."]}